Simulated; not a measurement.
{"material": "amorphous SiO₂/largely crystalline HfO₂ with an oxide layer of 50% B and 50% Pa, at 3.6×10¹⁴ cations/cm²", "family": "thinner and thicker dipole layers between amorphous silica and largely crystalline hafnia", "design": {"dopant": "Pa", "codopant": "B", "share": 50, "cations": 4}, "added_cations_1e14_per_cm2": {"B": 1.81, "Pa": 1.81}, "method": "Learned potentials made this structure. NEP89 quenched the two films, and PET-MAD relaxed them, and then, with every mass set to 25 u, melted the middle of the stack at 5000 K, held it at 3200 K for 4.5 ps, cooled it to 1400 K in 9 ps and then to 100 K, and relaxed it. r²SCAN at 500 eV (PAW, Γ point, dipole correction) then relaxed it for up to 12 steps, towards 0.12 eV/Å. Atoms tagged 0 stayed where the potentials put them, and those tagged 2 moved as one body. The undoped stacks' and crystalline oxides' values were calculated beforehand in the DFT code, with the same PAW files. A threshold shift is the vacuum step of a blank, which is the same stack with a layer of HfO₂, less this stack's. The blank's layer has as many cations as this one. What HSE06 adds to the blank is taken from a blank with eight. No cell was tested for whether bonds still join the silica to the hafnia.", "check_against_measurements": "At this dose the method failed its check. With La, Al and Y, mean shifts from the blank were 0.165 V off, where predicting no shift gives 0.166, though the three came out in the measured order. From the stack with no layer, which wasn't the check's zero, they were 0.05 V off. The measured values were interpolated or scaled from other doses, and the other elements and quantities are unchecked at this one. No measured shift was compared for B. No measured shift was compared for Pa.", "limits": "There is no silicon channel, gate metal or fixed charge, and the layer was put at the interface by hand. The potentials have no explicit long-range electrostatics. PET-MAD's energies favour large dipoles more than r²SCAN's do, so it probably exaggerates differences between layers. The slab's free faces can set its gap. The melt's height is fixed by an assumed volume for each oxide, which the added thickness mostly repeats.", "note": "This is one small glass. Its step scatters from glass to glass by 0.6 to 1.2 V, depending on the layer, so only the mean of many is a prediction. A state's shares are as the DFT code divides it among the atoms, and another division would give other shares.", "zero_of_the_shifts": "The blank only adds HfO₂ to HfO₂, which should shift nothing, yet its vacuum step lies 0.21 ± 0.05 V from that of the stack with no layer, for an unknown cause. So the zero of these shifts is unsure by about that much, and those from the blank were mostly more negative than the measured ones.", "threshold_shift_of_all_cells_V": {"mean": -0.231, "standard_error": 0.065, "cells": 126, "mean_from_the_stack_with_no_layer": -0.014}, "r2SCAN": {"vacuum_step_hafnia_less_silica_eV": -2.423, "slab_gap_eV": 3.047, "highest_filled_state_shares": {"O": 0.93, "Si": 0.01, "Hf": 0.0, "Pa": 0.04, "B": 0.02}, "lowest_empty_state_shares": {"O": 0.12, "Si": 0.0, "Hf": 0.03, "Pa": 0.85, "B": 0.0}, "threshold_shift_V": 0.881, "largest_force_left_eV_per_angstrom": 0.071, "dopants": {"B": {"effective_coordination_number": 2.96, "oxygen_bond_angstrom": 1.372, "share_of_its_oxygens_on_Si": 0.5, "share_of_its_oxygens_on_Hf": 0.33}, "Pa": {"effective_coordination_number": 5.98, "oxygen_bond_angstrom": 2.197, "share_of_its_oxygens_on_Si": 0.38, "share_of_its_oxygens_on_Hf": 0.54}}, "Si_O_Si_bridges": 41, "oxygens_on_one_Si": 14, "O_O_bonds": 0}, "structure_from_the_learned_potentials": {"cell_angstrom": [10.5, 10.5, 28.0], "elements": "O Si Si Si O O O Si O O O O O O O Si O O Si Si O O Si O O Si O O Si O Si O Si O Si O O O Si O O O O O Si Si O O O Si O O O O Si O O Si O O O O O Si O Si O Si Si Si O O O O O Hf O Hf O O Hf Hf Hf Hf Hf O O O Hf O O O O Hf O Hf O O O O O O O O O O O O O Hf O Hf Hf O Hf Hf O O O O Hf Hf O O O Hf O O Hf O Hf Hf Hf O O O Hf O O O O Hf O O Pa O B B O O O O O Pa O O", "tags": "111010100110101011000100100011101000011111101111011010101000010100111010111121111111212121222221221212221222122122211111211122211122221122122121111111111111", "positions_angstrom": [[2.534, 9.082, 11.857], [7.704, 9.39, 10.243], [3.436, 9.341, 13.164], [6.634, 8.382, 7.525], [6.344, 1.676, 12.814], [3.826, 2.789, 8.84], [9.008, 10.345, 10.235], [9.465, 2.589, 8.293], [0.504, 2.255, 7.829], [6.761, 6.649, 16.592], [10.458, 5.688, 10.476], [0.215, 10.23, 7.787], [6.309, 6.733, 12.498], [9.564, 5.928, 6.106], [6.588, 10.347, 11.038], [0.152, 10.073, 6.151], [8.686, 6.058, 13.389], [6.635, 2.458, 10.28], [8.408, 1.641, 5.856], [4.251, 2.934, 7.301], [5.741, 6.997, 7.527], [6.922, 8.358, 14.488], [5.97, 5.375, 7.448], [7.142, 5.053, 6.384], [7.468, 4.775, 11.292], [5.689, 0.572, 6.118], [8.088, 7.968, 6.982], [10.138, 7.206, 8.416], [9.937, 1.082, 10.7], [0.53, 4.375, 12.602], [6.382, 4.078, 10.331], [8.391, 1.663, 7.491], [3.731, 3.128, 10.433], [6.766, 9.087, 8.967], [2.854, 0.858, 6.164], [1.548, 0.157, 5.492], [4.211, 0.313, 5.448], [0.947, 0.856, 10.035], [9.936, 7.213, 10.011], [8.737, 10.316, 18.902], [4.838, 4.248, 10.855], [2.2, 1.357, 16.352], [2.253, 3.851, 10.734], [4.683, 4.481, 7.001], [1.448, 7.874, 11.863], [5.709, 7.685, 13.647], [4.797, 6.82, 14.64], [9.399, 2.397, 9.897], [3.076, 2.492, 6.239], [9.971, 1.324, 13.949], [8.467, 7.879, 10.461], [6.43, 4.784, 8.884], [0.567, 8.219, 10.562], [9.149, 4.119, 7.897], [7.329, 5.491, 12.746], [2.651, 0.53, 7.774], [4.96, 8.936, 12.923], [9.586, 7.378, 6.883], [9.504, 0.503, 5.458], [8.792, 3.213, 5.457], [6.974, 1.133, 5.268], [4.303, 1.703, 11.109], [6.045, 9.573, 6.612], [5.945, 1.35, 11.281], [5.433, 1.809, 7.155], [8.686, 4.574, 6.403], [9.796, 1.32, 12.31], [7.434, 7.98, 15.954], [1.25, 5.05, 11.305], [1.196, 0.878, 8.408], [0.507, 2.625, 14.247], [10.424, 8.464, 5.985], [8.289, 4.902, 18.482], [2.747, 8.369, 14.247], [2.617, 4.952, 15.332], [6.879, 6.417, 18.485], [10.334, 1.212, 20.917], [3.428, 4.642, 18.642], [6.617, 3.56, 16.535], [1.438, 7.757, 19.122], [3.161, 1.328, 18.257], [10.073, 3.964, 18.637], [10.182, 8.869, 18.627], [6.6, 9.953, 18.706], [6.834, 4.991, 22.306], [5.053, 0.785, 15.308], [5.086, 8.943, 22.67], [1.711, 2.362, 19.159], [5.086, 7.575, 21.2], [4.937, 2.407, 19.135], [3.33, 3.74, 20.72], [6.834, 6.458, 20.911], [10.338, 3.74, 20.723], [10.334, 4.989, 22.309], [3.332, 1.211, 20.914], [8.957, 1.125, 17.242], [5.081, 3.693, 22.67], [1.587, 8.939, 22.672], [0.309, 0.006, 14.34], [10.333, 6.459, 20.915], [5.377, 7.821, 19.088], [1.586, 3.692, 22.682], [1.583, 0.882, 22.732], [8.584, 0.886, 22.731], [3.201, 0.328, 13.821], [8.581, 6.137, 22.729], [6.841, 3.738, 20.722], [5.085, 0.884, 22.724], [9.023, 7.73, 15.899], [5.085, 2.324, 21.199], [6.842, 8.988, 20.717], [1.669, 3.456, 16.18], [1.584, 7.574, 21.197], [1.583, 6.136, 22.73], [8.585, 7.576, 21.198], [10.118, 6.756, 14.57], [5.477, 4.966, 18.724], [0.11, 4.773, 14.938], [6.95, 1.223, 17.66], [1.318, 4.68, 17.899], [10.334, 10.236, 22.303], [3.35, 8.508, 18.555], [1.984, 10.091, 18.298], [8.652, 2.456, 19.049], [3.336, 6.46, 20.915], [6.837, 10.239, 22.302], [10.336, 8.988, 20.716], [10.213, 10.042, 16.944], [6.703, 3.203, 18.46], [8.608, 7.608, 19.047], [1.584, 2.327, 21.206], [8.586, 2.328, 21.204], [3.333, 10.236, 22.302], [8.589, 3.694, 22.681], [10.229, 2.732, 17.057], [8.698, 1.457, 15.0], [3.333, 4.988, 22.306], [6.838, 1.21, 20.912], [4.604, 10.307, 18.628], [5.086, 6.136, 22.732], [8.588, 8.942, 22.673], [3.14, 6.805, 15.685], [3.334, 8.988, 20.715], [3.426, 6.452, 17.74], [6.237, 2.578, 14.719], [0.443, 7.768, 13.124], [4.034, 1.241, 14.499], [0.343, 3.964, 13.862], [7.086, 9.135, 17.031], [3.451, 3.271, 17.267], [2.128, 6.371, 11.696], [3.454, 8.794, 16.596], [3.994, 2.579, 14.288], [1.657, 9.766, 15.788], [1.124, 7.569, 15.921], [6.718, 4.383, 13.766]]}, "structure_after_r2SCAN": {"cell_angstrom": [10.5, 10.5, 28.0], "elements": "O Si Si Si O O O Si O O O O O O O Si O O Si Si O O Si O O Si O O Si O Si O Si O Si O O O Si O O O O O Si Si O O O Si O O O O Si O O Si O O O O O Si O Si O Si Si Si O O O O O Hf O Hf O O Hf Hf Hf Hf Hf O O O Hf O O O O Hf O Hf O O O O O O O O O O O O O Hf O Hf Hf O Hf Hf O O O O Hf Hf O O O Hf O O Hf O Hf Hf Hf O O O Hf O O O O Hf O O Pa O B B O O O O O Pa O O", "tags": "111010100110101011000100100011101000011111101111011010101000010100111010111121111111212121222221221212221222122122211111211122211122221122122121111111111111", "positions_angstrom": [[2.661, 9.09, 11.814], [7.735, 9.38, 10.227], [3.592, 9.274, 13.112], [6.634, 8.382, 7.525], [6.538, 1.707, 12.719], [3.826, 2.789, 8.84], [9.031, 10.352, 10.244], [9.465, 2.589, 8.293], [0.504, 2.255, 7.829], [6.967, 6.554, 16.53], [10.533, 5.714, 10.498], [0.215, 10.23, 7.787], [6.466, 6.639, 12.464], [9.564, 5.928, 6.106], [6.617, 10.325, 11.028], [0.152, 10.073, 6.151], [8.868, 6.04, 13.309], [6.679, 2.43, 10.183], [8.408, 1.641, 5.856], [4.251, 2.934, 7.301], [5.741, 6.997, 7.527], [7.055, 8.301, 14.444], [5.97, 5.375, 7.448], [7.142, 5.053, 6.384], [7.591, 4.695, 11.244], [5.689, 0.572, 6.118], [8.088, 7.968, 6.982], [10.138, 7.206, 8.416], [9.977, 1.081, 10.686], [0.688, 4.486, 12.658], [6.448, 4.048, 10.306], [8.391, 1.663, 7.491], [3.794, 3.119, 10.434], [6.766, 9.087, 8.967], [2.854, 0.858, 6.164], [1.548, 0.157, 5.492], [4.211, 0.313, 5.448], [0.982, 0.85, 10.036], [9.986, 7.229, 10.011], [8.974, 10.202, 18.851], [4.92, 4.215, 10.875], [2.48, 1.301, 16.296], [2.327, 3.853, 10.753], [4.683, 4.481, 7.001], [1.554, 7.896, 11.798], [5.86, 7.599, 13.595], [4.956, 6.736, 14.592], [9.422, 2.396, 9.903], [3.076, 2.492, 6.239], [10.198, 1.308, 13.912], [8.514, 7.888, 10.466], [6.43, 4.784, 8.884], [0.627, 8.249, 10.534], [9.149, 4.119, 7.897], [7.517, 5.424, 12.696], [2.651, 0.53, 7.774], [5.098, 8.827, 12.852], [9.586, 7.378, 6.883], [9.504, 0.503, 5.458], [8.792, 3.213, 5.457], [6.974, 1.133, 5.268], [4.379, 1.689, 11.106], [6.045, 9.573, 6.612], [6.021, 1.342, 11.222], [5.433, 1.809, 7.155], [8.686, 4.574, 6.403], [9.91, 1.32, 12.305], [7.6, 7.903, 15.892], [1.35, 5.081, 11.29], [1.196, 0.878, 8.408], [0.702, 2.636, 14.203], [10.424, 8.464, 5.985], [8.508, 4.805, 18.436], [2.899, 8.302, 14.196], [2.736, 4.883, 15.249], [7.106, 6.326, 18.421], [10.573, 1.116, 20.861], [3.667, 4.588, 18.61], [6.848, 3.455, 16.494], [1.68, 7.689, 19.069], [3.413, 1.261, 18.202], [10.296, 3.879, 18.587], [10.41, 8.759, 18.55], [6.831, 9.874, 18.668], [7.073, 4.895, 22.25], [5.358, 0.702, 15.23], [5.324, 8.847, 22.614], [1.945, 2.25, 19.106], [5.324, 7.479, 21.144], [5.176, 2.31, 19.078], [3.568, 3.644, 20.664], [7.072, 6.362, 20.855], [10.576, 3.644, 20.667], [10.572, 4.893, 22.253], [3.571, 1.115, 20.859], [9.2, 1.033, 17.202], [5.32, 3.598, 22.614], [1.825, 8.843, 22.616], [0.591, 0.034, 14.304], [10.572, 6.363, 20.86], [5.601, 7.72, 19.038], [1.825, 3.597, 22.626], [1.822, 0.786, 22.676], [8.822, 0.79, 22.675], [3.427, 0.234, 13.849], [8.819, 6.041, 22.673], [7.08, 3.642, 20.667], [5.324, 0.788, 22.668], [9.192, 7.692, 15.826], [5.323, 2.229, 21.143], [7.08, 8.892, 20.661], [1.888, 3.384, 16.157], [1.822, 7.478, 21.141], [1.822, 6.04, 22.674], [8.823, 7.48, 21.142], [10.292, 6.727, 14.507], [5.713, 4.878, 18.688], [0.205, 4.745, 14.988], [7.2, 1.128, 17.631], [1.54, 4.595, 17.899], [10.573, 10.14, 22.247], [3.601, 8.418, 18.474], [2.245, 10.01, 18.177], [8.898, 2.358, 19.002], [3.574, 6.364, 20.859], [7.075, 10.144, 22.246], [10.575, 8.893, 20.66], [10.457, 9.97, 16.889], [6.939, 3.114, 18.398], [8.844, 7.504, 18.995], [1.822, 2.231, 21.15], [8.825, 2.233, 21.148], [3.572, 10.14, 22.246], [8.828, 3.598, 22.625], [10.475, 2.636, 17.021], [8.931, 1.404, 14.976], [3.572, 4.892, 22.251], [7.076, 1.114, 20.856], [4.841, 10.218, 18.58], [5.324, 6.04, 22.676], [8.826, 8.847, 22.617], [3.301, 6.728, 15.629], [3.572, 8.892, 20.659], [3.646, 6.36, 17.677], [6.516, 2.487, 14.651], [0.59, 7.791, 13.091], [4.306, 1.153, 14.472], [0.494, 3.993, 13.886], [7.272, 9.037, 16.996], [3.672, 3.228, 17.237], [2.25, 6.407, 11.612], [3.693, 8.686, 16.523], [4.293, 2.486, 14.248], [1.902, 9.722, 15.752], [1.308, 7.541, 15.891], [6.981, 4.309, 13.756]]}, "run_times": ["melt and quench of 2 cells with the learned potential PET-MAD, 64 runs (156 atoms): 2,902 to 4,770 s each on 4 vCPUs (AMD EPYC).", "r²SCAN relaxation, 127 runs (156 atoms): 248 to 3,036 s each on 16 vCPUs (AMD EPYC, Intel Xeon).", "HSE06 single point, 4 runs (156 atoms): 382 to 562 s each on 16 vCPUs (AMD EPYC)."]}